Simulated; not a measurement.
{"formula": "NaIO4", "space_group": "I4_1/a", "property": "relaxed structure and ground state", "method": {"name": "r²SCAN+D4", "program": "dft", "in_general": "The crystal is relaxed with density functional theory in a plane-wave PAW code, using r²SCAN+D4, with spin. That is r²SCAN, a meta-GGA functional, with the D4 correction for dispersion forces. DFT starts from a learned potential's guess (PET-MAD or PET-OMat) where that lies near the starting structure, and from the starting structure too where the guess goes far. A few collinear magnetic orders are tried wherever a moment survives, and the relaxation keeps the starting symmetry unless such an order lowers it. All this is at 0 K, for perfectly ordered crystals, without zero-point energy, spin–orbit coupling or a Hubbard U. D4 adds an attraction between pairs of atoms, whose strength goes by their elements, their numbers of neighbours and their estimated charges, and a term for triples. For many elements the pairs' strength can change abruptly with the number of neighbours, which put steps of up to 40 meV per atom in the energies of their measured crystals as we scaled the cells. Such steps turned up with Be, Na, Mg, K, Ca, Cr, Mn, Fe, Co, Ni, Rb, Sr, Tc, Ru, Pd, In, Sn, Cs, Ba, Eu, Re, Os, Tl and Pb, though seldom with some of them. Smaller ones, of up to about 7 meV per atom, also turned up with some of the other elements, most often Mo and W."}, "notes": ["The dispersion term of r²SCAN+D4 can change abruptly with an atom's number of neighbours. As we scaled measured crystals' cells, this put steps of up to 18 meV per atom in the energies of some with Na. We didn't check this crystal or its elements' references for such a step. One could make its cell and energy wrong."], "values": {"volume_Å3_per_atom": 13.66, "density_g_per_cm3": 4.33, "formation_energy_eV_per_atom": -0.729, "band_gap_eV": 2.64, "least_direct_gap_eV": 2.67, "magnetic_order": "none"}, "structure": {"origin_choice": 2, "cell": {"a": 5.283, "c": 11.745}, "sites": [["Na", "4a", 0, 0.25, 0.125], ["I", "4b", 0, 0.25, 0.625], ["O", "16f", 0.1539, 0.0125, 0.7069]], "relaxed_in": "r²SCAN+D4", "starting_structure": "a measured one from the Crystallography Open Database", "before_relaxation": {"space_group": "I4_1/a", "origin_choice": 2, "cell": {"a": 5.337, "c": 11.947}, "sites": [["Na", "4a", 0, 0.25, 0.125], ["I", "4b", 0, 0.25, 0.625], ["O", "16f", 0.1501, 0.0159, 0.7056]]}}, "measured": ["Measured at an unlisted temperature: a = 5.337 Å and c = 11.947 Å (Kálmán and Cruickshank, Acta Crystallographica B 26, 1782, 1970; COD 2106357). The relaxed volume is 3.7% smaller. In the measured cell, the relaxed fractional coordinates put every atom within 0.04 Å of its measured place."], "notes_on_the_results": {"notes": ["Relaxed NaIO₄: space group I4_1/a, 12 atoms in the primitive cell, 13.66 Å³ per atom, 4.33 g/cm³", "Neighbours: Na has 8 O (4 at 2.49 and 4 at 2.55 Å) [NaO₈ triangular dodecahedron]. I has 4 O at 1.78 Å [IO₄ tetrahedron, angles 107 to 114°]. O has 1 I at 1.78 Å and 2 Na at 2.49 and 2.55 Å. The shortest Na–Na distance is 3.95 Å.", "Formation energy: −0.729 eV per atom, from bcc Na (space group Im-3m), solid I₂ (space group Cmce) and O₂ molecules.", "Magnetism: no moments survive from a start with parallel spins.", "Band gap (r²SCAN+D4): 2.64 eV, indirect, from the zone-boundary point k = (0, 0, 1) to Γ. The least direct gap is 2.67 eV, at Γ. Here k is in the reciprocal axes of the conventional cell."]}, "run_times": {"this_calculation": ["r²SCAN+D4 single point, 2 runs (12 atoms): 6 s (245 k-points) and 17 s (75 k-points, spin-polarised) on 4 vCPUs.", "r²SCAN+D4 relaxation (12 atoms, 75 k-points, 6 steps): 25 s on 4 vCPUs (Intel Xeon).", "r²SCAN+D4 single point with band energies, 2 runs (12 atoms, 75 k-points): 7 s (bands at 21 k-points) and 12 s (bands at 81 k-points) on 4 vCPUs (Intel Xeon).", "Together these used 4.5 vCPU-minutes."]}}